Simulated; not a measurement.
{"formula": "C5H8N2O2", "space_group": "Pnma", "property": "Bader charges", "method": {"name": "r²SCAN+rVV10, with Bader's analysis of the density", "program": "our DFT code", "known_error": "In our tests on over 100 crystals, our DFT code's and VASP's mean charges of an element differed by 0.01 e in the median, and by about 0.3 e at most, in perchlorates, where our DFT code's match a calculation with all the electrons."}, "notes": ["Sites are numbered by element in the order of the structure's list, and are given only where an element's atoms differ by 0.05 e or more.", "A Bader charge is not an oxidation state: in a salt it's usually smaller, and in an alloy it also counts how the atoms share the space.", "Our own script averages the atoms' charges, and gives any maximum of the density on a bond between two like atoms of a non-metal or metalloid to those atoms.", "The remaining notes are on the crystal's structure and ground state.", "In a crystal of molecules, the gap in r²SCAN+rVV10 was typically 35 to 45% narrower than by G₀W₀ in our tests."], "structure": {"cell": {"a": 6.287, "b": 6.033, "c": 15.403}, "sites": [["C", "4c", 0.0526, 0.25, 0.173], ["C", "4c", 0.0975, 0.25, 0.4873], ["C", "4c", 0.2051, 0.25, 0.4107], ["C", "4c", 0.2158, 0.25, 0.5666], ["C", "4c", 0.4311, 0.25, 0.4101], ["H", "4c", 0.0278, 0.25, 0.8882], ["H", "4c", 0.1212, 0.25, 0.3493], ["H", "4c", 0.2196, 0.25, 0.7502], ["H", "4c", 0.2231, 0.25, 0.1606], ["H", "4c", 0.3729, 0.25, 0.832], ["H", "4c", 0.4251, 0.25, 0.0092], ["H", "8d", 0.0115, 0.1032, 0.2112], ["O", "4c", 0.1366, 0.25, 0.6415], ["O", "4c", 0.2234, 0.25, 0.8136], ["N", "4c", 0.04, 0.25, 0.0173], ["N", "4c", 0.4311, 0.25, 0.557]], "relaxed_in": "r²SCAN+rVV10", "starting_structure": "a measured one from the Crystallography Open Database"}, "values": {"mean_charges_e": {"C": 0.39, "H": 0.27, "O": -1.28, "N": -0.78}, "charges_of_unlike_sites_e": {"C1": -0.02, "C2": -0.04, "C3": -0.02, "C4": 1.39, "C5": 0.63, "H1": 0.55, "H2": 0.08, "H3": 0.63, "H4": 0.04, "H5": 0.64, "H6": 0.13, "H7": 0.05, "N1": -0.72, "N2": -0.85}, "mean_basin_volumes_Å3": {"C": 9.2, "H": 4.8, "O": 18.8, "N": 12.2}}, "ground_state": {"method": "r²SCAN+rVV10", "program": "our DFT code", "energy_above_hull_meV_per_atom": 191, "magnetic_order": "none"}, "notes_on_the_results": {"notes": ["The remaining notes are on the crystal's structure and ground state.", "Its volume ends 6% smaller than in the measured structure from which it began. The calculation leaves out thermal and zero-point expansion."]}, "run_times": {"this_property": ["Our DFT code, r²SCAN+rVV10 single point with Bader charges (68 atoms, 72 k-points): 36 s on 16 vCPUs (AMD EPYC)."]}}